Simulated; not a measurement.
{"material": "amorphous Si₇₃Al₂₇ oxynitride with 43% N", "nominal_atomic_percent": {"Al": 10.65, "N": 26.04, "O": 34.51, "Si": 28.8}, "how_its_cells_were_made": "The learned potential PET-MAD-S 1.6 cooled 6 melts of about 104 atoms (starting temperature 3900 to 4300 K) at 85 to 94 K/ps, with its pressure corrected to DFT's, to 45% of their starting temperature, and then to 300 K in a few ps. VASP, in r²SCAN+rVV10 without spin, then relaxed each glass's atoms and volume at 0 K. Springs kept the hot anions from pairing. So fast a quench leaves more disorder than a real glass has, and the composition may really crystallise or unmix.", "cell": "Number 5 of 6. One cell's values scatter about the glass's.", "atoms_in_the_cell": {"Al": 11, "N": 27, "O": 34, "Si": 29}, "structure": {"method": "A learned potential's quench, last relaxed in r²SCAN+rVV10 by our DFT code.", "cubic_cell_side_angstrom": 10.49, "positions_angstrom": {"Al": [[0.62, 0.86, 5.09], [9.73, 7.7, 1.32], [1.73, 5.49, 3.96], [4.75, 5.0, 4.21], [1.66, 8.35, 5.05], [7.12, 6.46, 0.0], [1.5, 8.58, 10.35], [9.67, 4.97, 8.39], [5.16, 8.73, 10.3], [10.43, 0.07, 2.45], [8.3, 5.36, 3.08]], "N": [[1.41, 1.16, 3.1], [2.84, 8.34, 6.42], [9.74, 6.54, 7.46], [2.24, 10.2, 4.95], [3.82, 8.73, 9.04], [1.69, 4.3, 2.56], [7.47, 8.88, 5.21], [6.13, 1.85, 1.76], [4.08, 6.39, 7.78], [4.22, 5.46, 2.42], [0.49, 5.16, 5.27], [3.42, 0.57, 7.46], [10.08, 1.0, 9.64], [5.49, 3.35, 4.02], [5.75, 7.74, 1.3], [5.83, 6.55, 4.08], [0.73, 0.72, 7.01], [8.41, 6.24, 4.82], [7.14, 1.06, 4.16], [8.65, 8.16, 2.84], [0.63, 9.0, 1.63], [3.52, 2.78, 1.86], [4.96, 0.14, 10.15], [2.02, 2.44, 8.94], [8.92, 0.85, 1.78], [1.9, 7.27, 3.61], [0.35, 4.67, 9.79]], "O": [[4.96, 9.74, 5.42], [1.96, 2.89, 6.23], [8.66, 1.05, 7.35], [4.19, 1.05, 3.62], [9.74, 9.23, 8.05], [10.32, 2.42, 4.93], [10.35, 7.68, 10.08], [3.38, 5.12, 5.37], [8.95, 3.22, 0.59], [2.13, 4.85, 7.88], [7.57, 3.1, 5.85], [4.61, 3.83, 7.44], [2.55, 7.55, 0.81], [7.07, 3.02, 8.21], [6.35, 0.87, 6.64], [6.06, 5.25, 9.09], [10.3, 7.96, 5.27], [6.99, 5.68, 1.76], [1.06, 2.23, 0.87], [8.12, 3.67, 3.38], [9.95, 3.7, 7.27], [8.49, 5.44, 9.83], [3.14, 9.46, 2.48], [8.1, 7.95, 0.49], [9.59, 5.73, 1.72], [1.52, 7.81, 8.57], [7.42, 1.25, 10.08], [6.68, 9.89, 2.12], [6.54, 6.69, 6.74], [6.26, 7.62, 9.24], [5.19, 2.82, 9.9], [2.08, 10.45, 9.91], [9.94, 10.16, 4.2], [2.96, 4.65, 10.45]], "Si": [[3.49, 9.89, 6.13], [9.01, 8.77, 4.4], [7.11, 2.86, 4.33], [10.31, 7.78, 8.44], [1.19, 1.41, 10.0], [7.34, 0.84, 2.48], [9.59, 4.69, 0.4], [9.83, 6.33, 5.75], [5.71, 6.58, 8.1], [1.87, 4.15, 9.34], [3.5, 4.97, 7.01], [3.07, 7.74, 7.93], [5.88, 1.5, 0.11], [4.85, 2.32, 2.81], [7.29, 8.46, 1.84], [6.98, 7.13, 5.21], [3.67, 10.41, 9.06], [1.83, 2.6, 2.28], [2.84, 0.23, 3.44], [2.1, 8.19, 2.23], [3.17, 4.47, 1.58], [7.44, 2.01, 7.02], [0.37, 3.56, 5.93], [9.93, 0.38, 8.01], [5.57, 6.44, 2.37], [8.87, 1.61, 0.26], [5.69, 3.7, 8.66], [2.07, 1.7, 7.37], [6.48, 10.38, 5.32]]}}, "density": {"method": "The volume that VASP's r²SCAN+rVV10 gave after the learned potential's quench.", "known_error": "It was 4% from the measured density (root mean square) in 45 oxide glasses and dense films.", "g_per_cm3": 2.93}, "thermal_conductivity": {"method": "Calculated by the harmonic theory of Allen and Feldman, in r²SCAN+rVV10 without spin, by our plane-wave PAW DFT code. That relaxed the cell's atoms again at its volume, to 0.003 eV/Å, and found its force constants by perturbation theory, at 500 eV and Γ. They were interpolated to 4×4×4 wavevectors, with the long-ranged forces of the Born charges. A mode's diffusivity sums its couplings to the others by the heat flux, and we gave that sum's delta function a Gaussian's standard deviation of 1.7 meV, which is four spacings of the lower half of the modes. The modes have Bose–Einstein statistics, and the structure is frozen at every temperature. Anharmonicity, the long free paths of sound waves, any electrons' heat and a film's interfaces are left out.", "known_error": "It usually reads low, and it failed its check on films. For about 55 bulk oxide glasses at room temperature, it gave a median 0.8 of the measured value, and 0.65 to 1.1 for eight in ten. About a quarter of those were measured as diffusivities, which we multiplied by our own heat capacities. For 19 oxide and nitride films the median was 0.8 too, but that range was 0.5 to 1.6, and it predicted the changes between one laboratory's films no better than assuming none. In–Zn and In–Ga–Zn oxides read 0.45 to 0.75, and no oxide of Hf or Zr could be checked. Other temperatures are nearly unchecked, and the cold values can be much lower still, as Si₃N₄'s was at 100 K.", "cautions": ["Some of these results are doubtful; see the notes after them."], "at_300_k_w_per_m_k": 1.25, "along_x_y_and_z_at_300_k_w_per_m_k": [1.13, 1.29, 1.31], "by_temperature_w_per_m_k": {"100 K": 0.498, "150 K": 0.774, "200 K": 0.98, "250 K": 1.13, "300 K": 1.25, "400 K": 1.4, "500 K": 1.49, "600 K": 1.55}, "notes_on_the_results": {"cautions": ["In this cell, halving or doubling the Gaussian changes the value at 100 K by 12%."]}}, "dielectric_response": {"method": "Perturbation theory in r²SCAN+rVV10 by our DFT code, on a shifted 2×2×2 mesh, with the ions' part from the harmonic modes at Γ. One soft mode can dominate that part in a cell.", "known_error": "These weren't themselves checked against measurements. In 356 oxide cells both constants were a median 2% above those of a method in VASP, whose static constant erred by about 25% against measured oxides. That one was 1.6 to 1.8 times too high for five of nine films with much La or Zr, and only 0.4 to 0.6 of the four highest measured constants, those of Nb₂O₅, SrTa₂O₆, LaLuO₃ and a bismuth borate.", "electronic_dielectric_constant": 3.19, "static_dielectric_constant": 7.1, "mean_born_charges_e": {"Al": 2.8, "N": -2.23, "O": -1.89, "Si": 3.23}}, "run_times": ["r²SCAN+rVV10 relaxation, perturbation theory with a field and Allen–Feldman sums in our DFT code (101 atoms): 380 s on 16 vCPUs (AMD EPYC)."]}